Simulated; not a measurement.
{"formula": "HfTiCSe", "space_group": "R3m", "property": "optical response and colour of a metal", "method": {"name": "r²SCAN", "program": "dft", "known_error": "In our tests on 21 metals, its reflectance near 633 nm missed the measured one by 4 percentage points in the median, but by 19 to 28 in copper, TiN and AuAl₂, and in an earlier test by 38 in VN."}, "notes": ["The spectrum is that of independent particles, without local fields or spin–orbit coupling. The free electrons' damping isn't calculated, but taken as 0.1 eV. The transitions between bands are smeared by 0.1 eV, and their lifetimes, which would smooth peaks and dips, are left out.", "A reflectance is a flat surface's at normal incidence, and the colour is that of its mirror reflection in daylight. They and ε are means over polarisations. The film is free-standing and has that mean ε, and the sunlight is AM1.5G. The sphere is far smaller than the wavelength, and a value for a range is a mean over photon energy. The dip is the lowest clear local minimum from 390 to 750 nm, and its place is only rough.", "The lowest plasmon is taken as the first energy at which ε₁ rises through zero with an ε₂ under 2, or under 5 if that zero is sharp. The strongest peak of energy loss can lie far higher. Over 8 eV ε₁ often grazes zero, so the plasmon can be many eV wide, and another zero could have counted. Its energy hasn't been tested against measurement."], "structure": {"cell": {"a": 3.344, "c": 18.224}, "sites": [["Hf", "3a", 0, 0, 0], ["Ti", "3a", 0, 0, 0.207], ["C", "3a", 0, 0, 0.6047], ["Se", "3a", 0, 0, 0.4417]], "relaxed_in": "r²SCAN", "starting_structure": "a calculated one from the Alexandria database"}, "values": {"unscreened_plasma_energy_of_free_electrons_eV": 1.96, "least_unscreened_plasma_energy_over_polarisations_eV": 1.56, "polarisation_of_plasmon_and_onset": "across c", "lowest_plasmon_eV": 21.31, "interband_onset_eV": null, "reflectance_percent": {"450 nm": 34, "550 nm": 38, "633 nm": 44, "650 nm": 44}, "permittivity_at_633_nm": {"ε1": 4.5, "ε2": 13}, "dip_in_reflectance": {"wavelength_nm": 480, "reflectance_percent": 33}, "interband_ε2": {"0.5 eV": 28, "0.75 eV": 39, "1 eV": 34, "1.25 eV": 23, "1.5 eV": 18, "2 eV": 13, "3 eV": 10, "5 eV": 12}, "colour_CIELAB": {"L*": 69, "a*": 4, "b*": 6, "C*": 7}, "sunlight_absorbed_by_an_opaque_piece_percent": 53, "daylight_through_a_10_nm_film_percent": 39, "width_of_hyperbolic_range_eV": 0.0, "absorption_of_a_small_sphere_in_water_um2_per_um3": {"400 to 700 nm": 13, "700 to 1350 nm": 5.9}, "mean_interband_ε2_from_800_to_2500_nm": 30}, "ground_state": {"method": "r²SCAN", "program": "dft", "energy_above_hull_meV_per_atom": 55, "magnetic_order": "none"}, "notes_on_the_results": {"notes": ["The free electrons' plasma energy is 1.96 eV (2.1 across c and 1.6 along c). The plasmon is given for light polarised across c, where the crystal conducts best. That polarisation's ε₁ first rises through zero at 0.26 eV, but with an ε₂ of 29 that is too damped to count as a plasmon. The lowest zero that is sharp, or has little loss, is the plasmon at 21.31 eV.", "Up to 8 eV, the mean ε₂ of the transitions between bands has local peaks of 42 at 0.8 eV and 16 at 3.5 eV. For light polarised across c, the ε₂ of the transitions between bands is already over 1 at 0.3 eV, the lowest energy that is looked at, so no onset is given. A clear window, in which it stays under 1 just above the plasmon, is looked for only where the plasmon lies under 5 eV.", "At 633 nm, depending on the polarisation, it reflects 44% across c and 42% along c, a contrast of 2 points.", "Between 0.5 and 5 eV, a small sphere of it in water absorbs with its most prominent peak at 2.40 eV, where its cross-section for each volume is 16 μm² per μm³ and ε is 2.8 + 8.5i for the polarisation that absorbs most. By 5 eV that cross-section has risen further, to 42. The sphere's plasmon needs ε₁ near −3.5 and a small ε₂.", "From 4.19 eV to 5.09 eV, ε₁ is negative for one polarisation and positive for another, and that is the widest of several such stretches. But to count as hyperbolic it has to be larger in size than ε₂ in both, and no such range is 0.05 eV wide. Within that stretch it comes nearest at 4.70 eV, where ε is 2.2 + 14i across c and −2.0 + 12i along c."]}, "run_times": {"this_property": ["r²SCAN single point with independent-particle optics (4 atoms, 1,323 k-points, 59 bands, k·p interpolation between the k-points): 75 s on 4 vCPUs (Intel Xeon)."]}}